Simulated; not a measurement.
{"formula": "Li15Ge4", "space_group": "I-43d", "property": "orbital make-up of the electronic states", "method": {"name": "r²SCAN, with Löwdin's projections of the states", "program": "our DFT code", "known_error": "In our tests on 61 crystals, our DFT code and VASP agreed within 0.05 eV on a centre and 1 point on a share nine times in ten, but another choice of orbitals often changes a share by 10 to 60% of itself, and typically moves a centre by 0.1 eV, or by 0.3 for an early metal's d and 0.7 for a metal's p."}, "notes": ["Our DFT code projects the states on free atoms' orbitals, made orthogonal by Löwdin's method, and our own script averages over energy, so counts and shares are approximate.", "A shell's centre is the mean energy of the middle 80% of its filled states, over all its element's atoms, and its marks are the means around their 10% and 90% points. Its count includes its share of the bonds, so a formally empty shell has one too.", "Energies are from the Fermi level, and states are counted down to −17 eV. A shell may have gaps between its marks, so its centre is a mean and needn't be a level. Weight in a distant band can pull a mark far out, and the centre too.", "Densities of states are of both spins, and are converged to about 5%, except beside narrow peaks and in dips. Those at the Fermi level are averaged over about 0.1 eV, so beside a steep edge they take in its tail.", "The rest of the states lies in shells that aren't named, such as most elements' outer s, or in no orbital, as between the atoms. Most metals' empty p shells aren't projected on, so their neighbours' counts and shares take in part of that weight."], "values": {"filled_shells": {"Ge 4s": {"electrons_per_atom": 1.6, "centre_eV": -7.6, "lower_mark_eV": -7.9, "upper_mark_eV": -5.6}, "Ge 4p": {"electrons_per_atom": 4.2, "centre_eV": -1.21, "lower_mark_eV": -2.5, "upper_mark_eV": -0.3}}, "states_at_the_fermi_level_per_eV_per_atom": 0.33, "mean_states_per_eV_per_atom_in_ranges_from_the_fermi_level": {"−1.5 to 0 eV": 0.46, "−0.3 to 0 eV": 0.39, "0 to 0.3 eV": 0.17, "0 to 1.5 eV": 0.11}, "shares_at_the_fermi_level_percent": {"Ge 4p": 88, "the rest": 12}, "states_at_the_fermi_level_per_eV_per_atom_of_its_element": {"Ge 4s": 0.005, "Ge 4p": 1.36}}, "structure": {"cell": {"a": 10.676}, "sites": [["Li", "12a", 0.375, 0, 0.25], ["Li", "48e", 0.0372, 0.376, 0.1526], ["Ge", "16c", 0.2082, 0.2082, 0.2082]], "relaxed_in": "r²SCAN", "starting_structure": "a calculated one from the Materials Project"}, "ground_state": {"method": "r²SCAN", "program": "our DFT code", "energy_above_hull_meV_per_atom": 0, "magnetic_order": "none"}, "notes_on_the_results": {"notes": ["Within 1.5 eV of the Fermi level the density of states, per eV and atom and averaged over about 0.1 eV, is highest (0.58) at −0.40 eV. It stays above half of that from −2.78 to +0.03 eV, which reaches beyond those 1.5 eV. Unaveraged, it is under 0.002, as in a gap or a very light band, from about +0.33 to +0.63 eV."]}, "run_times": {"this_property": ["Our DFT code, r²SCAN single point with density of states (38 atoms, 5×5×5 k-mesh, 9×9×9 k-mesh for the density of states): 62 s on 16 vCPUs (AMD EPYC)."]}}